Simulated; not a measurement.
{"formula": "CeFe4P12", "space_group": "Im-3", "property": "the elastic constants, and the bulk, shear and Young's moduli, in a hybrid", "method": {"name": "small strains in a hybrid, starting from the crystal as relaxed in PBE0", "program": "dft", "run_in": "PBE0", "in_general": "The crystal is strained slightly along each independent direction, in the hybrid that relaxed it and its own magnetic order. Each cell's atoms are relaxed on a coarse k-mesh, and r²SCAN's change of stress on a fine one corrects for that, except in a magnetic or correlated insulator, or where a strain nearly closes r²SCAN's gap. The moduli are Hill's means at 0 K. The DFT code relaxes the crystal and each strained cell's atoms, and gives the stresses. Our own scripts combine them and fit the constants.", "caveats": ["The DFT code strained the relaxed crystal in PBE0. Its largest moment is 0.82 μB. Its stresses are corrected for a coarse k-mesh by runs of r²SCAN."]}, "notes": ["The DFT code strained the relaxed crystal in PBE0. Its largest moment is 0.82 μB. Its stresses are corrected for a coarse k-mesh by runs of r²SCAN."], "structure": {"cell": {"a": 7.724}, "sites": [["Ce", "2a", 0, 0, 0], ["Fe", "8c", 0.25, 0.25, 0.25], ["P", "24g", 0, 0.1498, 0.3537]], "relaxed_in": "PBE0", "starting_structure": "a calculated one from the Materials Project"}, "values": {"bulk_modulus_in_GPa": 165, "shear_modulus_in_GPa": 145, "Young's_modulus_in_GPa": 335}, "notes_on_the_results": {"notes": ["Elastic constants in GPa (atoms relaxed under strains of about 1%): C₁₁ = 372, C₁₂ = 61.0, C₄₄ = 138.", "A polycrystal, by Hill's mean: bulk modulus 165 GPa, shear modulus 145 GPa, Young's modulus 335 GPa, Poisson's ratio 0.16.", "Held at PBE0's lattice and not its own, and with its atoms relaxed, r²SCAN gives a bulk modulus of 180 GPa and a shear modulus of 150 GPa."]}, "run_times": {"this_calculation": ["r²SCAN relaxation in a fixed cell for the elastic constants, 6 runs (17 atoms, 6×6×6 k-mesh, spin-polarised): from 24 s (4 steps) to 1.7 min (5 steps) on 16 vCPUs (AMD EPYC), summing to 7.3 min.", "PBE0 relaxation in a fixed cell for the elastic constants, 3 runs (17 atoms, 32 k-points, spin-polarised): from 3.3 min (3 steps) to 13 min (5 steps) on 16 vCPUs, summing to 30 min.", "r²SCAN single point for the elastic constants, 8 runs (17 atoms, spin-polarised): from 46 s to 2.0 min (both of those: 32 k-points) on 4 vCPUs (Intel Xeon), summing to 12 min.", "r²SCAN single point for the elastic constants, 4 runs (17 atoms, 6×6×6 k-mesh, spin-polarised): 42 to 89 s each on 16 vCPUs, summing to 4.4 min.", "Together these used 12 vCPU-hours."]}}